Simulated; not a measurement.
{"formula": "Sc4Nb2In3C3", "space_group": "C2/c", "property": "Bader charges", "method": {"name": "r²SCAN, with Bader's analysis of the density", "program": "our DFT code", "known_error": "In our tests on over 100 crystals, our DFT code's and VASP's mean charges of an element differed by 0.01 e in the median, and by about 0.3 e at most, in perchlorates, where our DFT code's match a calculation with all the electrons."}, "notes": ["A Bader charge is not an oxidation state: in a salt it's usually smaller, and in an alloy it also counts how the atoms share the space.", "Our own script averages the atoms' charges, and gives any maximum of the density on a bond between two like atoms of a non-metal or metalloid to those atoms.", "Electrons between the atoms, as in an electride, count as an atom's unless the density has a maximum there."], "values": {"mean_charges_e": {"Sc": 1.59, "Nb": 1.26, "In": -0.89, "C": -2.07}, "mean_basin_volumes_Å3": {"Sc": 11.0, "Nb": 15.6, "In": 29.4, "C": 15.2}}, "structure": {"cell": {"a": 9.882, "b": 5.711, "c": 15.179, "beta": 102.97}, "sites": [["Sc", "8f", 0.1123, 0.0735, 0.0846], ["Sc", "8f", 0.216, 0.0894, 0.4154], ["Nb", "8f", 0.0625, 0.4124, 0.9263], ["In", "4e", 0, 0.8926, 0.25], ["In", "8f", 0.1542, 0.4288, 0.2479], ["C", "4c", 0.25, 0.25, 0], ["C", "8f", 0.0782, 0.265, 0.5]], "relaxed_in": "r²SCAN", "starting_structure": "a calculated one from the Open Quantum Materials Database"}, "ground_state": {"method": "r²SCAN", "program": "our DFT code", "energy_above_hull_meV_per_atom": 10, "magnetic_order": "none"}, "run_times": {"this_property": ["Our DFT code, r²SCAN single point with Bader charges (24 atoms, 225 k-points): 35 s on 16 vCPUs (AMD EPYC)."]}}